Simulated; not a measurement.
{"formula": "TlNO2", "space_group": "P3_121", "property": "phonon spectrum", "method": {"name": "harmonic phonons by finite displacements in r²SCAN", "program": "Our DFT code for the forces and phonopy 4.13 for the interpolation, with our own scripts for the force constants and sums", "known_error": "In our tests of r²SCAN, 11 of 136 crystals with a measured structure had an imaginary mode, and in 7 crystals whose lowest mode was at 20i to 73i cm⁻¹, VASP's lay within 9 cm⁻¹ of it."}, "notes": ["The LO–TO splitting is from Born charges and ε∞ found by perturbation theory in our DFT code with r²SCAN.", "The zone's boundary is listed only where a wave doubles the cell.", "A negative frequency is an imaginary one.", "Wavevectors q are in the reciprocal axes of the conventional cell.", "The vibrations are calculated without spin–orbit coupling, which can shift them with such heavy atoms.", "The remaining notes are on the crystal's structure and ground state.", "The gap in r²SCAN is typically 20 to 30% too narrow, by our tests."], "caution": "Some of these results are doubtful; see the notes after them.", "structure": {"cell": {"a": 5.564, "c": 7.343}, "sites": [["Tl", "3a", 0.2953, 0, "1/3"], ["N", "3b", 0.3103, 0, "5/6"], ["O", "6c", 0.123, 0.4933, 0.0475]], "relaxed_in": "r²SCAN", "starting_structure": "a calculated one from the Materials Project"}, "values": {"has_imaginary_modes": true, "most_imaginary_frequency_cm-1": -13, "most_imaginary_at": "K", "highest_frequency_cm-1": 1327, "optical_frequencies_at_gamma_cm-1": [22, 40, 40, 42, 42, 48, 59, 72, 72, 97, 97, 100, 105, 113, 113, 126, 126, 135, 146, 160, 160, 195, 216, 216, 824, 824, 824, 1224, 1245, 1245, 1322, 1322, 1326], "frequencies_at_zone_boundary_cm-1": {"M": [-3, 28, 30, 32, 34, 44, 46, 53, 57, 73, 77, 80, 94, 99, 102, 109, 112, 116, 123, 136, 137, 148, 150, 170, 207, 234, 267, 824, 824, 824, 1224, 1235, 1238, 1322, 1324, 1326], "L": [18, 25, 32, 34, 41, 43, 50, 51, 67, 81, 84, 86, 98, 102, 104, 109, 114, 116, 127, 127, 131, 139, 140, 167, 210, 228, 267, 824, 824, 825, 1234, 1240, 1259, 1323, 1323, 1325], "A": [20, 20, 22, 30, 43, 43, 46, 46, 46, 74, 77, 77, 97, 98, 109, 109, 121, 121, 132, 134, 142, 142, 160, 160, 204, 204, 216, 824, 824, 824, 1245, 1283, 1283, 1321, 1324, 1324]}, "dispersion_cm-1": {"(ζ, 0, 0)": {"ζ = 0": [0, 0, 0, 22, 40, 40, 42, 44, 48, 59, 72, 92, 97, 100, 105, 113, 113, 126, 126, 135, 146, 147, 160, 166, 195, 216, 219, 824, 824, 824, 1223, 1245, 1266, 1322, 1322, 1326], "ζ = 5/24*": [-34, 17, 19, 28, 36, 37, 38, 45, 49, 55, 69, 87, 96, 96, 107, 109, 110, 122, 126, 133, 144, 149, 158, 173, 215, 220, 232, 824, 824, 825, 1224, 1241, 1256, 1322, 1323, 1327], "ζ = 1/4*": [-33, 15, 21, 29, 35, 36, 41, 45, 49, 56, 69, 87, 95, 96, 107, 109, 110, 122, 124, 133, 143, 150, 159, 173, 216, 221, 240, 824, 824, 825, 1224, 1239, 1253, 1322, 1323, 1327], "ζ = 1/2": [-3, 28, 30, 32, 34, 44, 46, 53, 57, 73, 77, 80, 94, 99, 102, 109, 112, 116, 123, 136, 137, 148, 150, 170, 207, 234, 267, 824, 824, 824, 1224, 1235, 1238, 1322, 1324, 1326]}, "(ζ, ζ, 0)": {"ζ = 0": [0, 0, 0, 22, 40, 40, 42, 44, 48, 59, 72, 92, 97, 100, 105, 113, 113, 126, 126, 135, 146, 147, 160, 166, 195, 216, 219, 824, 824, 824, 1223, 1245, 1266, 1322, 1322, 1326], "ζ = 1/6*": [-46, 15, 23, 31, 35, 39, 42, 45, 52, 54, 79, 81, 94, 94, 105, 110, 112, 123, 123, 132, 136, 156, 157, 177, 215, 224, 245, 824, 824, 825, 1223, 1238, 1249, 1322, 1323, 1327], "ζ = 1/3": [-13, 26, 26, 39, 40, 40, 54, 54, 55, 77, 80, 80, 94, 94, 100, 106, 111, 111, 125, 137, 137, 153, 153, 179, 197, 257, 257, 824, 824, 825, 1222, 1234, 1234, 1324, 1325, 1325], "ζ = 1/2": [-3, 28, 30, 32, 34, 44, 46, 53, 57, 73, 77, 80, 94, 99, 102, 109, 112, 116, 123, 136, 137, 148, 150, 170, 207, 234, 267, 824, 824, 824, 1224, 1235, 1238, 1322, 1324, 1326]}, "(0, 0, ζ)": {"ζ = 0": [0, 0, 0, 22, 40, 40, 42, 42, 48, 72, 72, 97, 97, 100, 105, 113, 113, 126, 126, 135, 136, 150, 160, 160, 196, 216, 216, 824, 824, 824, 1245, 1245, 1304, 1322, 1322, 1326], "ζ = 1/4*": [11, 13, 23, 28, 35, 42, 44, 45, 47, 71, 73, 92, 96, 103, 104, 108, 119, 126, 130, 132, 143, 144, 152, 165, 198, 212, 216, 824, 824, 824, 1243, 1260, 1299, 1321, 1323, 1325], "ζ = 1/2": [20, 20, 22, 30, 43, 43, 46, 46, 46, 74, 77, 77, 97, 98, 109, 109, 121, 121, 132, 134, 142, 142, 160, 160, 204, 204, 216, 824, 824, 824, 1245, 1283, 1283, 1321, 1324, 1324]}}, "density_of_states": {"bin_width_cm-1": 100, "percent_of_modes": [36, 29, 8, 0, 0, 0, 0, 0, 8, 0, 0, 0, 8, 8], "percent_imaginary": 1.5}, "mean_frequency_cm-1": null, "zero_point_energy_meV_per_atom": null, "vibrational_entropy_J_per_K_mol_atoms": null, "isochoric_heat_capacity_J_per_K_mol_atoms": null}, "ground_state": {"method": "r²SCAN", "program": "our DFT code", "energy_above_hull_meV_per_atom": 143, "magnetic_order": "none"}, "notes_on_the_results": {"notes": ["The force constants are from frozen waves at 4 distinct wavevectors, on a superlattice that is at least 11 Å across. One more wave was calculated, where the interpolation was imaginary. 2 further waves were calculated apart, and the interpolation doesn't use them.", "There are imaginary modes at 3 of the 7 wavevectors that were calculated. The lowest calculated mode is 13i cm⁻¹ at K. It has 96% of its kinetic energy on Tl. Tl moves furthest. So the crystal would probably distort at 0 K, unless zero-point motion prevents it. Heat can make such a structure stable, which harmonic phonons can't show. The interpolation between the waves goes down to 46i cm⁻¹, which may be its own error.", "At q = (1/5, 1/5, 0) it gave 44i, and a frozen wave 3i.", "The optical frequencies at Γ are without the shift of the longitudinal modes, which takes none above the highest.", "The sums over the modes don't count as values, since they need every mode to be real. With every imaginary mode, which is 1.5% of all, taken as a real one of the same size, the sums over the zone give a mean frequency of 359 cm⁻¹, a zero-point energy of 66.7 meV per atom, and at 298 K an entropy of 37.0 and a heat capacity of 19.2 J/(K·mol of atoms). The lowest gap in the spectrum runs from 177 to 195 cm⁻¹.", "The dispersion's lines are in the reciprocal axes of the conventional cell, and run from Γ up to the wave that doubles the primitive cell. A point with * is interpolated, which is least sure for the lowest branches, and can make a real mode imaginary. At ζ = 0 the longitudinal modes have their shift for that direction. A mode with * that lies below the lowest calculated one may be the interpolation's own error. Here the interpolation may well make the lowest modes too soft."]}, "run_times": {"this_property": ["Our DFT code, r²SCAN single point, 4 runs (12 atoms): from 14 s (144 k-points) to 28 s (160 k-points) on 4 vCPUs (AMD EPYC), summing to 81 s.", "Our DFT code, r²SCAN single point, 108 runs: from 7 s (12 atoms, 144 k-points) to 47 s (60 atoms, 32 k-points) on 16 vCPUs (AMD EPYC), summing to 43 min.", "Our DFT code, r²SCAN DFPT permittivity and Born charges with their ground state (12 atoms, 100 k-points, further k-points of its own for the field's response): 16 s on 16 vCPUs (AMD EPYC).", "phonopy, phonon spectrum and thermal properties from given force constants (12 atoms): 4 s on 4 vCPUs (AMD EPYC).", "phonopy, phonon density of states from given force constants (12 atoms): 2 s on 4 vCPUs (AMD EPYC).", "phonopy, phonon dispersion from given force constants (12 atoms): 1 s on 4 vCPUs (AMD EPYC).", "Together these used 12 vCPU-hours."]}}